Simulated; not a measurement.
{"formula": "YbBr2", "space_group": "Pbcn", "property": "Bader charges", "method": {"name": "r²SCAN+rVV10, with Bader's analysis of the density", "program": "our DFT code", "known_error": "In our tests on over 100 crystals, our DFT code's and VASP's mean charges of an element differed by 0.01 e in the median, and by about 0.3 e at most, in perchlorates, where our DFT code's match a calculation with all the electrons."}, "notes": ["A Bader charge is not an oxidation state: in a salt it's usually smaller, and in an alloy it also counts how the atoms share the space.", "Our own script averages the atoms' charges, and gives any maximum of the density on a bond between two like atoms of a non-metal or metalloid to those atoms.", "The values leave out spin–orbit coupling.", "The remaining notes are on the crystal's structure and ground state.", "A real form can lie above another if it is made at high pressure or temperature. DFT can also misrank two forms, as r²SCAN puts rutile above anatase, and hcp Co above bcc.", "r²SCAN binds trivalent Yb too weakly, by about 0.6 eV for each Yb atom beyond its usual error, and divalent YbCl₂ by 0.4, in our tests against measurement.", "r²SCAN puts ytterbium's filled 4f states too high, so the real gap may be much wider than r²SCAN's.", "With spin–orbit coupling a gap in r²SCAN+rVV10 is usually too narrow, so it needn't be nearer the real one than the gap without."], "values": {"mean_charges_e": {"Yb": 1.55, "Br": -0.78}, "mean_basin_volumes_Å3": {"Yb": 17.1, "Br": 38.8}}, "structure": {"cell": {"a": 6.518, "b": 8.106, "c": 7.204}, "sites": [["Yb", "4c", 0, 0.1417, 0.25], ["Br", "8d", 0.2476, 0.1112, 0.5781]], "relaxed_in": "r²SCAN+rVV10", "starting_structure": "a calculated one from the Materials Project"}, "ground_state": {"method": "r²SCAN+rVV10", "program": "our DFT code", "energy_above_hull_meV_per_atom": 15, "magnetic_order": "none"}, "notes_on_the_results": {"notes": ["The remaining notes are on the crystal's structure and ground state.", "The crystal lies 15 meV per atom above another structure of this formula, one built by analogy with a form of YbI₂, in space group P-3m1."]}, "run_times": {"this_property": ["Our DFT code, r²SCAN+rVV10 single point with Bader charges (12 atoms, 120 k-points): 40 s on 4 vCPUs (AMD EPYC)."]}}